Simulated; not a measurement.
{"formula": "RbNbO3", "space_group": "P4mm", "property": "band gap", "method": {"name": "HSE06, without phonons or spin–orbit coupling, but for the values that name the coupling", "program": "dft", "known_error": "In our tests on 25 oxides of early transition metals to which it gave 2 to 4 eV, HSE06 missed the measured gap, mostly an edge of absorption, by 0.4 eV on average, and was usually too wide."}, "notes": ["The remaining notes are on the crystal's structure and ground state.", "The measured crystal that matches it was made under high pressure, and may be only metastable at normal pressure.", "A real form can lie above another if it is made at high pressure or temperature. DFT can also misrank two forms, as r²SCAN puts rutile above anatase, and hcp Co above bcc."], "caution": "The crystal's structure or ground state is in some doubt; see the notes after the results.", "values": {"band_gap_eV": 3.06, "gap_type": "indirect", "valence_top_at": "A", "conduction_bottom_at": "Γ", "least_direct_gap_eV": 4.07, "least_direct_gap_at": "Z", "band_gap_with_spin_orbit_eV": 3.06}, "structure": {"cell": {"a": 3.837, "c": 5.506}, "sites": [["Rb", "1a", 0, 0, 0], ["Nb", "1b", 0.5, 0.5, 0.5083], ["O", "1b", 0.5, 0.5, 0.1854], ["O", "2c", 0.5, 0, 0.5974]], "relaxed_in": "r²SCAN", "starting_structure": "a measured one from the Crystallography Open Database"}, "ground_state": {"method": "r²SCAN", "program": "dft", "energy_above_hull_meV_per_atom": 19, "band_gap_eV": 2.1, "magnetic_order": "none"}, "notes_on_the_results": {"notes": ["Spin–orbit coupling doesn't change the gap in r²SCAN on this structure, and so is taken not to change HSE06's.", "The remaining notes are on the crystal's structure and ground state.", "The crystal's relaxation moved far from the starting structure.", "Its volume ends 17% larger and its cell's c ends 28% longer than in the measured structure from which it began, which is beyond the usual error.", "The crystal lies 19 meV per atom above another structure of this formula, a measured one (COD 1530739) in space group P-1."]}, "run_times": {"this_property": ["HSE06 single point with band energies (5 atoms, 108 k-points, bands at 2 k-points): 9 s on 16 vCPUs (AMD EPYC).", "r²SCAN+SOC single point with band energies (5 atoms, 100 k-points, with a search for the band edges over many further k-points): 7 s on 16 vCPUs (AMD EPYC).", "Together these used 4.3 vCPU-minutes.", "Of these, the runs added for a study of the band edges with spin–orbit coupling (methods run: r²SCAN+SOC) used 1.9 vCPU-minutes.", "A calculation may also rest on runs that weren't added for it."]}}